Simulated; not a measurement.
{"formula": "Sc2RuZn", "space_group": "P4/mmm", "property": "electric field gradients and quadrupole couplings", "method": {"name": "r²SCAN", "program": "dft", "known_error": "In our tests on 74 crystals, 83 quadrupole couplings of various elements lay typically 10% from the measured ones, and within 25% four times in five, though small ones can be far off."}, "notes": ["The gradients are for atoms at rest. Vzz is the tensor's principal value of largest size. A coupling is the size of eQVzz/h, for the isotope's tabulated quadrupole moment Q (Stone, IAEA, INDC(NDS)-0833, 2021)."], "caution": "Some of these results are doubtful; see the notes after them.", "structure": {"cell": {"a": 3.268, "c": 6.545}, "sites": [["Sc", "2g", 0, 0, 0.2321], ["Ru", "1c", 0.5, 0.5, 0], ["Zn", "1d", 0.5, 0.5, 0.5]], "relaxed_in": "r²SCAN", "starting_structure": "a calculated one from the Open Quantum Materials Database"}, "values": {"sites": {"Sc": {"Vzz_1e21_V_per_m2": 0.2, "asymmetry": 0.0, "Vzz_axis": "along c (towards a neighbouring Sc)", "isotope": "45Sc", "quadrupole_coupling_size_MHz": 1.08, "highest_NQR_line_MHz": 0.23}, "Ru": {"Vzz_1e21_V_per_m2": 5.89, "asymmetry": 0.0, "isotope": "101Ru", "quadrupole_coupling_size_MHz": 65.5, "highest_NQR_line_MHz": 19.7}, "Zn": {"Vzz_1e21_V_per_m2": -0.51, "asymmetry": 0.0, "isotope": "67Zn", "quadrupole_coupling_size_MHz": 1.5, "highest_NQR_line_MHz": 0.45}}}, "ground_state": {"method": "r²SCAN", "program": "dft", "energy_above_hull_meV_per_atom": 0, "magnetic_order": "none"}, "notes_on_the_results": {"notes": ["At Ru and Zn, a coarser mesh of k-points may change the gradient by up to a quarter, or by 0.04 × 10²¹ V/m² where it is small.", "The remaining notes are on the crystal's structure and ground state.", "Learned potentials relaxed some other structures of this formula and put them higher, and DFT didn't calculate them, so one may still be lower."]}, "run_times": {"this_property": ["r²SCAN single point with electric field gradients (4 atoms, 13,824 k-points): 17 s on 16 vCPUs (AMD EPYC).", "r²SCAN single point with electric field gradients (4 atoms, 5,776 k-points): 34 s on 4 vCPUs (AMD EPYC).", "Together these used 6.8 vCPU-minutes."]}}